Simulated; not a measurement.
{"material": "amorphous Al₁O₀.₆N₀.₆ on GaAs", "family": "amorphous insulators on silicon, germanium and other cubic channels", "design": {"channel": "GaAs", "host": "Al", "guest": "Al", "share": 0.5, "nitrogen": 0.5}, "what": "band alignment of amorphous Al₁O₀.₆N₀.₆ and GaAs(001), as the mean of 10 stacks", "method": "A stack is periodic, with two abrupt interfaces on GaAs(001), and has no native oxide, interlayer or hydrogen. No fixed charge is added. Both of the channel's faces end in Ga. The insulator has just enough extra anions to take the electrons of the faces' cut bonds. The insulator was melted and quenched between the faces by the learned potential PET-MAD, with every mass set to 25 u, under restraints that keep the channel whole, its back bonds free of anions, the anions apart and the film unpolarised. Then r²SCAN relaxed it for up to about eight steps at one k-point, with the channel's inner planes held, and lined up the two sides by the potentials at their atoms. The insulator's edges are medians over 6 cells of the glass alone, which PET-MAD quenched and r²SCAN relaxed. They are from PBE0 with 1/ε∞ of exact exchange, in one snapshot of PET-MAD's zero-point and 300 K vibrations. The channel's edges are HSE06's at r²SCAN's lattice, with the valence edge raised as spin–orbit coupling raises r²SCAN's. The code is our DFT code, but for the channel's lattice and spin–orbit shift and the glass's ε∞, which are VASP's. VASP is version 6.6.1, in our patched build r9 for the channel, and our patched build r10 for the permittivity. Stacks and cells of the glass are tested by their structures, with limits of our own, and those that fail are left out of the means. A stack fails if no chain of bonds leads through its insulator, if it holds a molecule of N₂, or if it partly crystallised. A cell of the glass fails for either of the last two reasons, and also counts as partly crystallised if neighbouring cations' bond-order vectors q₆ overlap by over 0.5 on average. One with a bond between two anions is also run in r²SCAN on 2×2×2 k-points, and fails unless it has a gap of at least 0.5 eV there. Any that fail several tests are counted under only one. The method's own check against measurements was made without these tests. PET-MAD gives forces in two ways, as the gradient of its energy and by a quicker direct prediction, which needn't agree with it. The glass alone was quenched with the gradient. The stacks, and the glasses in the method's own check against measurements, were quenched with the direct forces. On average, the middles of the stacks' films are 94% as dense as the glass. In 1 of the 10 stacks that count, the film has a bond between two anions. The optical permittivity is from r²SCAN in VASP.", "check_against_measurements": {"summary": "This method failed its check, against internal photoemission from one group on 12 channels and photoemission from seven groups on silicon. Between channels, a change in the insulator's conduction edge over the channel's valence edge was 0.68 eV off (root mean square), where 0.5 was allowed and predicting no change gives 0.70. A change of insulator was 0.69 eV off for electrons, against 0.64, and 0.87 for holes, against 0.92. Without silica, both were about twice as far off as predicting no change. Against internal photoemission, the conduction edges of insulators other than silica lay 0.5 eV too low on silicon, on average, and 0.5 eV too high on germanium. Barriers for holes were 0.7 eV too high on average, and Al₂O₃'s and HfO₂'s on silicon 0.9 to 2.3 eV too high. Nine of the alloy channels weren't compared, SiGe among them. The channel's gap, which the barrier for electrons subtracts, is unchecked, as are the density, the permittivity and the bonds.", "properties": {}}, "caveats": ["The potential feels no long-range field, and it sets where the ions near the interface end up, and so the interface's dipole. Melting eight pairs again in r²SCAN moved their mean barriers by up to 0.7 eV, and the standard errors leave that out.", "A stack has a gap if r²SCAN gives it over 0.3 eV at its one k-point. The others are averaged in, and the mean is unsound if they are the majority.", "By our own rule, a cell is partly crystallised if its cations' strongest Bragg peak is over half a perfect crystal's. Glassy ones have 0.15 to 0.4 of it, and some lie between.", "The hybrid's gaps of these glasses can miss those of real films by about 2 eV either way. Silica's is 9.9 eV against a measured 8.9 (Afanas'ev and Stesmans, 2000)."], "against_photoemission": "This very pair wasn't compared. In the check's Al₂O₃ on GaAs, the insulator's conduction edge over the channel's valence edge is 0.12 eV below one group's measured value, and the barrier for holes is 1.19 eV above what follows from that group's gap of the insulator. Nitrogen moves the valence edge, and this design may miss by another amount.", "percent_of_stacks_with_a_gap": 90.0, "channel_gap_ev": 1.231, "values": {"electron_barrier_ev": 1.358, "hole_barrier_ev": 2.408, "insulator_gap_ev": 4.998, "density_g_cm3": 3.007, "optical_permittivity": 3.534}, "standard_errors_of_sampling": {"electron_barrier_ev": 0.13, "hole_barrier_ev": 0.139, "insulator_gap_ev": 0.116, "density_g_cm3": 0.029, "optical_permittivity": 0.027}, "standard_deviation_between_stacks_ev": 0.354, "with_the_glass_edges_from": {"r2scan": {"electron_barrier_ev": 0.89, "hole_barrier_ev": 1.171}, "hse06": {"electron_barrier_ev": 1.044, "hole_barrier_ev": 1.835}, "dielectric_dependent_pbe0_at_rest": {"electron_barrier_ev": 1.47, "hole_barrier_ev": 2.412}}, "tests_of_the_structures": {"stacks": {"calculated": 10, "passed": 10}, "cells_of_the_glass": {"calculated": 6, "passed": 6}}, "definitions": "The barrier for holes is the channel's valence edge less the insulator's, and that for electrons is the insulator's conduction edge less the channel's. By our own rule, the glass's valence edge passes over one filled level for every 20 anions, which in oxides usually puts it 0.2 to 0.7 eV under the highest, and with nitrogen can put it further. Its conduction edge passes over up to as many empty levels that are spread over fewer than ten atoms.", "run_times": ["r²SCAN and HSE06 on the channel's crystal in our DFT code (8 atoms): 46 s on 16 vCPUs (Intel Xeon).", "melt and quench of the insulator on the channel with PET-MAD, 10 runs (267 atoms): 627 to 1,463 s each on 16 vCPUs (AMD EPYC, Intel Xeon).", "r²SCAN relaxation of the stack in our DFT code, 10 runs (267 atoms): 182 to 587 s each on 16 vCPUs (AMD EPYC, Intel Xeon).", "melt, quench and vibrations of the glass with PET-MAD, on its energy's gradient, 6 runs (132 atoms): 3,663 to 5,017 s each on 4 vCPUs (Intel Xeon).", "r²SCAN relaxation of the glass in our DFT code, 6 runs (132 atoms): 74 to 415 s each on 16 vCPUs (AMD EPYC, Intel Xeon).", "levels of the glass in our DFT code, once with HSE06 and twice with dielectric-dependent PBE0, 6 runs (132 atoms): 124 to 283 s each on 16 vCPUs (AMD EPYC)."]}